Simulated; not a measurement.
{"formula": "K3PaO4", "space_group": "Cmmm", "property": "effective masses", "method": {"name": "r²SCAN without spin–orbit coupling or phonons, as the bare bands' conductivity masses, averaged over each edge's carriers at 300 K", "program": "The DFT code and BoltzTraP2 26.3.1"}, "notes": ["A carrier's mass is the harmonic mean over directions.", "The distance to the next band is the least at one k-point, among the states within 0.1 eV of the edge.", "In reality an actinide's 5f bands are much changed by spin–orbit coupling and by correlation, which are left out, so the figures for any edge that is made of them are only a rough guide.", "Coordinates of k are in the reciprocal axes of the conventional cell.", "The remaining notes are on the crystal's structure and ground state.", "Few compounds of Pa have been made, so a missing competing phase is likelier than usual.", "Where empty 5f levels set the gap, that in r²SCAN can be far narrower than a hybrid functional's, and we haven't tested it against measurement.", "With spin–orbit coupling a gap in r²SCAN is usually too narrow, so it needn't be nearer the real one than the gap without."], "caution": "Some of these results are doubtful; see the notes after them.", "values": {"electron_mass_mₑ": 6.9, "electron_masses_by_direction_mₑ": {"along c": 3.0, "along b": 16, "along a": 29}, "electron_density_of_states_mass_mₑ": 9.2, "effective_density_of_conduction_states_at_300_K_per_cm3": 7e+20, "conduction_bottom_at": "zone-boundary point k = (0, 1, 0)", "distance_to_the_next_conduction_band_eV": 0.28, "hole_mass_mₑ": 5.0, "hole_masses_by_direction_mₑ": {"along b": 2.7, "along c": 6.0, "along a": 14}, "hole_density_of_states_mass_mₑ": 5.3, "effective_density_of_valence_states_at_300_K_per_cm3": 3.1e+20, "valence_top_at": "Γ", "distance_to_the_next_valence_band_eV": 0.48}, "structure": {"cell": {"a": 7.395, "b": 10.836, "c": 3.627}, "sites": [["K", "2a", 0, 0, 0], ["K", "4f", 0.25, 0.25, 0.5], ["Pa", "2b", 0.5, 0, 0], ["O", "4h", 0.302, 0, 0.5], ["O", "4i", 0, 0.3124, 0]], "relaxed_in": "r²SCAN", "starting_structure": "a calculated one from the Alexandria database"}, "ground_state": {"method": "r²SCAN", "program": "dft", "energy_above_hull_meV_per_atom": 27, "magnetic_order": "none"}, "notes_on_the_results": {"notes": ["HSE06 puts the conduction bottom at Γ, so the electrons' masses may differ from these.", "The remaining notes are on the crystal's structure and ground state.", "The crystal lies 27 meV per atom above another structure of this formula, one built by analogy with a form of K₃SbO₄, in space group P2/c."], "on_the_method": {"known_error": "We have no test on bands as narrow as its electrons' and holes', whose masses depend strongly on the functional, and whose real carriers often hop as small polarons."}}, "run_times": {"this_property": ["r²SCAN single point with band energies, 2 runs (8 atoms, 72 k-points): 6 s (bands at 72 k-points) and 9 s (bands at 1 k-point) on 4 vCPUs (AMD EPYC).", "r²SCAN single point with band energies, 3 runs (8 atoms, 72 k-points): from 6 s to 13 s (both of those: bands at 320 k-points) on 16 vCPUs (Intel Xeon), summing to 31 s.", "BoltzTraP2, band interpolation and Boltzmann transport (8 atoms, 5 bands, 239 irreducible k-points): 6 s on 4 vCPUs (AMD EPYC).", "Together these used 9.7 vCPU-minutes."]}}